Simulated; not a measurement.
{"formula": "C12H12O4", "space_group": "P2_1", "property": "refractive index and optical absorption", "method": {"name": "r²SCAN+rVV10 by independent particles, moved to HSE06's gap, without excitons, local fields, phonons or spin–orbit coupling", "program": "dft", "known_error": "In our tests on three crystals of molecules or rare-gas atoms the refractive index was 6 to 9% too high, partly because their relaxed cells are denser than the measured ones."}, "notes": ["Local fields, which are strong in a molecule or a molecular ion, would lower the index most along its bonds, and can halve the birefringence, though they hardly changed a carbonate's.", "The onsets rest on HSE06's gap, which is too narrow in such crystals, and leave out excitons, which lower a real edge and so take back much of that error, or reverse it. In our two tests, that gap lay 0.3 and 0.4 eV above the measured edge of absorption.", "The remaining notes are on the crystal's structure and ground state.", "In a crystal of molecules, the gap in r²SCAN+rVV10 was typically 35 to 45% narrower than by G₀W₀ in our tests."], "structure": {"cell": {"a": 6.878, "b": 6.425, "c": 10.669, "beta": 99.62}, "sites": [["C", "2a", 0.0084, 0, 0.195], ["C", "2a", 0.0231, 0.4916, 0.6738], ["C", "2a", 0.0764, 0.004, 0.9268], ["C", "2a", 0.1149, 0.0192, 0.8031], ["C", "2a", 0.1516, 0.9913, 0.4316], ["C", "2a", 0.1876, 0.0367, 0.162], ["C", "2a", 0.2231, 0.0541, 0.0309], ["C", "2a", 0.3028, 0.0777, 0.7821], ["C", "2a", 0.3425, 0.9458, 0.3846], ["C", "2a", 0.3599, 0.075, 0.2676], ["C", "2a", 0.4077, 0.1224, 0.0073], ["C", "2a", 0.4461, 0.1305, 0.8838], ["H", "2a", 0.0685, 0.4532, 0.0586], ["H", "2a", 0.1242, 0.4842, 0.8754], ["H", "2a", 0.1237, 0.8823, 0.505], ["H", "2a", 0.1434, 0.4185, 0.2817], ["H", "2a", 0.1593, 0.1467, 0.4751], ["H", "2a", 0.332, 0.0837, 0.6856], ["H", "2a", 0.3478, 0.7809, 0.3581], ["H", "2a", 0.3746, 0.4818, 0.5498], ["H", "2a", 0.4088, 0.6768, 0.1327], ["H", "2a", 0.4404, 0.3257, 0.3764], ["H", "2a", 0.4986, 0.0324, 0.2378], ["H", "2a", 0.5216, 0.17, 0.0844], ["O", "2a", 0.0213, 0.4834, 0.3011], ["O", "2a", 0.1922, 0.4877, 0.6493], ["O", "2a", 0.3606, 0.294, 0.2933], ["O", "2a", 0.5021, 0.9922, 0.4845]], "relaxed_in": "r²SCAN+rVV10", "starting_structure": "a measured one from the Crystallography Open Database"}, "values": {"refractive_index_at_long_wavelengths": 1.86, "electronic_permittivity": 3.52, "refractive_index_at_589_nm": 1.98, "refractive_index_at_589_nm_by_polarisation": {"along b": 1.62, "at 43° from a": 1.9, "at 33° from c": 2.41}, "birefringence_at_long_wavelengths": 0.557, "birefringence_at_589_nm": 0.785, "abbe_number": 7.1, "onset_of_direct_absorption_at_1_per_μm_eV": 2.81, "onset_above_band_gap_eV": 0.0, "onset_of_direct_absorption_at_10_per_μm_eV": 3.1, "direct_absorption_at_589_nm_per_μm": 0, "efficiency_of_an_ideal_solar_cell_0.5_μm_thick_by_direct_absorption_percent": 6.8}, "ground_state": {"method": "r²SCAN+rVV10", "program": "dft", "energy_above_hull_meV_per_atom": 203, "magnetic_order": "none"}, "notes_on_the_results": {"notes": ["Every transition is moved up by 0.73 eV, which makes the least direct gap 2.81 eV, as in HSE06. That is also its band gap.", "The transition across r²SCAN+rVV10's least direct gap, at Γ, is weak: its Kane energy 2|p|²/m is 0.54 eV, as a mean over polarisations. The first transition at that point whose mean Kane energy is 1 eV or more lies 0.84 eV higher.", "Some polarisation reaches 1 per μm at 2.81 eV, and at 3.24 eV all of them do, a spread of 0.43 eV. The first polarisation lies at 26° from a and the last at 48° from c, 77° apart.", "Up to 10 eV, the mean ε₂, smoothed by 0.1 eV, has peaks of 4.3 at 3.8 eV, 3.3 at 5.8 eV, 1.8 at 6.4 eV and 1.1 at 7.3 eV.", "The mean indices, the absorption, its onsets and the efficiency are from n and k averaged over the three principal polarisations, whose permittivities are the eigenvalues of the complex tensor. The electronic permittivity is the mean of those eigenvalues in the static limit, and so needn't be the mean index squared.", "Sunlight (AM1.5G) offers 3.0 mA/cm² above the band gap of 2.81 eV, of which a film 500 nm thick on a mirror, with no reflection at its front, absorbs 3.0. With only the radiative loss of a perfect absorber with that gap, a film's efficiency would be 6.8%.", "The remaining notes are on the crystal's structure and ground state.", "Its volume ends 6% smaller than in the measured structure from which it began. The calculation leaves out thermal and zero-point expansion."]}, "run_times": {"this_property": ["HSE06 single point with band energies (56 atoms, 24 k-points, bands at 4 k-points): 69 s on 16 vCPUs (Intel Xeon).", "r²SCAN+rVV10 single point with independent-particle optics (56 atoms, 36 k-points, 18-point k-mesh for the optics, 206 bands, k·p interpolation between the k-points): 43 s on 16 vCPUs (Intel Xeon).", "r²SCAN+rVV10 single point with independent-particle optics (56 atoms, 36 k-points, 1 k-point for the optics, 70 empty bands): 40 s on 16 vCPUs (Intel Xeon).", "Together these used 41 vCPU-minutes."]}}